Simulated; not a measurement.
{"series": "Ions by the loss of SMe from Hf(SMe)X3, in the gas", "what_changes": "the ligand X", "about": "These values are gathered from the members' own records, and the series may have further members that aren't given here. A pair of members is compared in the methods that have both. The methods disagree on it if two put it in opposite orders, each by more than any stated margin, and it's otherwise too close to tell if one is within that margin. Signs are counted likewise. A percentage is null where the mean size is within the margin. Agreement between methods doesn't show that they're right.", "quantities": [{"quantity": "the threshold at 0 K of dissociative attachment, with the electron on what is lost, in eV", "methods_and_checks": ["A threshold is the least energy that an electron has to bring for the parts at rest, with no barrier or resonance calculated, and a negative one means that the step gives out energy. Single points in PySCF, in a triple-zeta basis with diffuse functions (quadruple zeta for CCSD(T)), on ωB97X-D3(BJ) structures, with a shared spin–orbit shift and, unless the value is vertical, zero-point energy. A member may never have been made. Each ion has the lowest form that any start reached. Other isomers weren't searched for, and may lie lower. Thresholds of attachment aren't checked against measurements."], "members": [{"member": "e⁻ + HfCl3(SMe) → HfCl3 + SMe⁻ (X = Cl)", "ωB97M-V": 2.06, "PBE0-D3(BJ)": 2.13, "r²SCAN-D4": 2.11, "B2GP-PLYP-D3(BJ)": 2.23, "CCSD(T)": 2.07}, {"member": "e⁻ + Hf(NMe2)3(SMe) → Hf(NMe2)3 + SMe⁻ (X = NMe2, dimethylamido)", "ωB97M-V": 2.34, "PBE0-D3(BJ)": 2.33, "r²SCAN-D4": 2.27, "B2GP-PLYP-D3(BJ)": 2.46}, {"member": "e⁻ + Hf(OMe)3(SMe) → Hf(OMe)3 + SMe⁻ (X = OMe, methoxo)", "ωB97M-V": 2.1, "PBE0-D3(BJ)": 2.09, "r²SCAN-D4": 2.06, "B2GP-PLYP-D3(BJ)": 2.21}], "agreement": {"margin": 0.05, "all methods": {"on_each_member's_sign": {"agree": 3, "disagree": 0}, "on_each_pair's_order": {"agree": 2, "disagree": 0, "too_close_to_tell": 1}}, "PBE0-D3(BJ) against ωB97M-V": {"on_each_member's_sign": {"agree": 3, "disagree": 0}, "on_each_pair's_order": {"agree": 2, "disagree": 0, "too_close_to_tell": 1}, "mean_difference": 0.0167, "mean_absolute_difference_as_percent_of_the_mean_size": 1.4, "mean_absolute_difference_in_changes_between_members_as_percent_of_their_mean_size": 28.6}, "r²SCAN-D4 against ωB97M-V": {"on_each_member's_sign": {"agree": 3, "disagree": 0}, "on_each_pair's_order": {"agree": 2, "disagree": 0, "too_close_to_tell": 1}, "mean_difference": -0.02, "mean_absolute_difference_as_percent_of_the_mean_size": 2.5, "mean_absolute_difference_in_changes_between_members_as_percent_of_their_mean_size": 42.9}, "B2GP-PLYP-D3(BJ) against ωB97M-V": {"on_each_member's_sign": {"agree": 3, "disagree": 0}, "on_each_pair's_order": {"agree": 2, "disagree": 0, "too_close_to_tell": 1}, "mean_difference": 0.133, "mean_absolute_difference_as_percent_of_the_mean_size": 6.2, "mean_absolute_difference_in_changes_between_members_as_percent_of_their_mean_size": 21.4}}}, {"quantity": "the threshold at 0 K of dissociative ionisation, in eV", "methods_and_checks": ["A threshold is the least energy that an electron has to bring for the parts at rest, with no barrier or resonance calculated, and a negative one means that the step gives out energy. Single points in PySCF, in a triple-zeta basis with diffuse functions (quadruple zeta for CCSD(T)), on ωB97X-D3(BJ) structures, with a shared spin–orbit shift and, unless the value is vertical, zero-point energy. A member may never have been made. Each ion has the lowest form that any start reached. Other isomers weren't searched for, and may lie lower. The check that follows covers only the members that are marked as within it. On 16 measured thresholds of dissociative ionisation (of halomethanes, three hydrides and three carbonyls), ωB97M-V is off by a mean of 0.25 eV (2.1%), which passes the limit of 3% that was set beforehand, as do its trends."], "members": [{"member": "e⁻ + HfCl3(SMe) → HfCl3⁺ + SMe + 2 e⁻ (X = Cl)", "ωB97M-V": 11.64, "PBE0-D3(BJ)": 11.57, "r²SCAN-D4": 11.59, "B2GP-PLYP-D3(BJ)": 11.71, "CCSD(T)": 11.68}, {"member": "e⁻ + Hf(NMe2)3(SMe) → Hf(NMe2)3⁺ + SMe + 2 e⁻ (X = NMe2, dimethylamido)", "ωB97M-V": 9.37, "PBE0-D3(BJ)": 9.26, "r²SCAN-D4": 9.22, "B2GP-PLYP-D3(BJ)": 9.35}, {"member": "e⁻ + Hf(OMe)3(SMe) → Hf(OMe)3⁺ + SMe + 2 e⁻ (X = OMe, methoxo)", "ωB97M-V": 9.83, "PBE0-D3(BJ)": 9.75, "r²SCAN-D4": 9.75, "B2GP-PLYP-D3(BJ)": 9.83}], "agreement": {"margin": 0.05, "all methods": {"on_each_member's_sign": {"agree": 3, "disagree": 0}, "on_each_pair's_order": {"agree": 3, "disagree": 0}}, "PBE0-D3(BJ) against ωB97M-V": {"on_each_member's_sign": {"agree": 3, "disagree": 0}, "on_each_pair's_order": {"agree": 3, "disagree": 0}, "mean_difference": -0.0867, "mean_absolute_difference_as_percent_of_the_mean_size": 0.8, "mean_absolute_difference_in_changes_between_members_as_percent_of_their_mean_size": 1.8}, "r²SCAN-D4 against ωB97M-V": {"on_each_member's_sign": {"agree": 3, "disagree": 0}, "on_each_pair's_order": {"agree": 3, "disagree": 0}, "mean_difference": -0.0933, "mean_absolute_difference_as_percent_of_the_mean_size": 0.9, "mean_absolute_difference_in_changes_between_members_as_percent_of_their_mean_size": 4.4}, "B2GP-PLYP-D3(BJ) against ωB97M-V": {"on_each_member's_sign": {"agree": 3, "disagree": 0}, "on_each_pair's_order": {"agree": 3, "disagree": 0}, "mean_difference": 0.0167, "mean_absolute_difference_as_percent_of_the_mean_size": 0.3, "mean_absolute_difference_in_changes_between_members_as_percent_of_their_mean_size": 4.0}}}, {"quantity": "the threshold at 0 K of dissociative attachment, with the electron on what remains, in eV", "methods_and_checks": ["A threshold is the least energy that an electron has to bring for the parts at rest, with no barrier or resonance calculated, and a negative one means that the step gives out energy. Single points in PySCF, in a triple-zeta basis with diffuse functions (quadruple zeta for CCSD(T)), on ωB97X-D3(BJ) structures, with a shared spin–orbit shift and, unless the value is vertical, zero-point energy. A member may never have been made. Each ion has the lowest form that any start reached. Other isomers weren't searched for, and may lie lower. Thresholds of attachment aren't checked against measurements."], "members": [{"member": "e⁻ + HfCl3(SMe) → HfCl3⁻ + SMe (X = Cl)", "ωB97M-V": 2.52, "PBE0-D3(BJ)": 2.62, "r²SCAN-D4": 2.71, "B2GP-PLYP-D3(BJ)": 2.63, "CCSD(T)": 2.43}, {"member": "e⁻ + Hf(NMe2)3(SMe) → Hf(NMe2)3⁻ + SMe (X = NMe2, dimethylamido)", "ωB97M-V": 4.03, "PBE0-D3(BJ)": 3.92, "r²SCAN-D4": 3.89, "B2GP-PLYP-D3(BJ)": 3.97}, {"member": "e⁻ + Hf(OMe)3(SMe) → Hf(OMe)3⁻ + SMe (X = OMe, methoxo)", "ωB97M-V": 3.56, "PBE0-D3(BJ)": 3.5, "r²SCAN-D4": 3.54, "B2GP-PLYP-D3(BJ)": 3.57}], "agreement": {"margin": 0.05, "all methods": {"on_each_member's_sign": {"agree": 3, "disagree": 0}, "on_each_pair's_order": {"agree": 3, "disagree": 0}}, "PBE0-D3(BJ) against ωB97M-V": {"on_each_member's_sign": {"agree": 3, "disagree": 0}, "on_each_pair's_order": {"agree": 3, "disagree": 0}, "mean_difference": -0.0233, "mean_absolute_difference_as_percent_of_the_mean_size": 2.7, "mean_absolute_difference_in_changes_between_members_as_percent_of_their_mean_size": 13.9}, "r²SCAN-D4 against ωB97M-V": {"on_each_member's_sign": {"agree": 3, "disagree": 0}, "on_each_pair's_order": {"agree": 3, "disagree": 0}, "mean_difference": 0.01, "mean_absolute_difference_as_percent_of_the_mean_size": 3.5, "mean_absolute_difference_in_changes_between_members_as_percent_of_their_mean_size": 21.9}, "B2GP-PLYP-D3(BJ) against ωB97M-V": {"on_each_member's_sign": {"agree": 3, "disagree": 0}, "on_each_pair's_order": {"agree": 3, "disagree": 0}, "mean_difference": 0.02, "mean_absolute_difference_as_percent_of_the_mean_size": 1.8, "mean_absolute_difference_in_changes_between_members_as_percent_of_their_mean_size": 11.3}}}]}